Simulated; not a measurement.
{"formula": "HfIr3Ga2", "space_group": "P4/mmm", "property": "Bader charges", "method": {"name": "r²SCAN, with Bader's analysis of the density", "program": "our DFT code", "known_error": "In our tests on over 100 crystals, our DFT code's and VASP's mean charges of an element differed by 0.01 e in the median, and by about 0.3 e at most, in perchlorates, where our DFT code's match a calculation with all the electrons."}, "notes": ["Sites are numbered by element in the order of the structure's list, and are given only where an element's atoms differ by 0.05 e or more.", "A Bader charge is not an oxidation state: in a salt it's usually smaller, and in an alloy it also counts how the atoms share the space.", "Our own script averages the atoms' charges, and gives any maximum of the density on a bond between two like atoms of a non-metal or metalloid to those atoms.", "Electrons between the atoms, as in an electride, count as an atom's unless the density has a maximum there.", "The values leave out spin–orbit coupling."], "values": {"mean_charges_e": {"Hf": 1.74, "Ir": -1.15, "Ga": 0.85}, "charges_of_unlike_sites_e": {"Ir1": -0.89, "Ir2": -1.28}, "mean_basin_volumes_Å3": {"Hf": 12.2, "Ir": 19.2, "Ga": 9.9}}, "structure": {"cell": {"a": 2.986, "c": 10.034}, "sites": [["Hf", "1a", 0, 0, 0], ["Ir", "1d", 0.5, 0.5, 0.5], ["Ir", "2h", 0.5, 0.5, 0.1906], ["Ga", "2g", 0, 0, 0.3431]], "relaxed_in": "r²SCAN", "starting_structure": "a calculated one from the Alexandria database"}, "ground_state": {"method": "r²SCAN", "program": "our DFT code", "energy_above_hull_meV_per_atom": 86, "magnetic_order": "none"}, "run_times": {"this_property": ["Our DFT code, r²SCAN single point with Bader charges (6 atoms, 972 k-points): 22 s on 4 vCPUs (AMD EPYC)."]}}